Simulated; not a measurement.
{"material": "amorphous SiO₂/largely crystalline HfO₂ with an oxide layer of 75% Sc and 25% Mg", "family": "dipole layers between amorphous silica and largely crystalline hafnia", "design": {"dopant": "Mg", "codopant": "Sc", "share": 75}, "added_cations_1e14_per_cm2": {"Mg": 1.81, "Sc": 5.44}, "method": "Learned potentials made this structure. NEP89 quenched the two films, and PET-MAD relaxed them, and then, with every mass set to 25 u, melted the middle of the stack at 5000 K, held it at 3200 K for 4.5 ps, cooled it to 1400 K in 9 ps and then to 100 K, and relaxed it. r²SCAN at 500 eV (PAW, Γ point, dipole correction) then relaxed it for up to 12 steps, towards 0.12 eV/Å. Atoms tagged 0 stayed where the potentials put them, and those tagged 2 moved as one body. The undoped stacks' and crystalline oxides' values were calculated beforehand in the DFT code, with the same PAW files. A threshold shift is the vacuum step of a blank, which is the same stack with a layer of HfO₂, less this stack's.", "check_against_measurements": "This method missed its check: for six elements, differences between mean shifts were 0.32 V off, where 0.25 was allowed and predicting no change gives 0.44. That supports a large change's direction, and not its size. The other quantities are unchecked. Measured with Sc alone, in other stacks: −0.05 V for a whole film of its oxide, with fixed charge taken out (Adachi et al., ECS Transactions 11(4), 157, 2007).", "limits": "There is no silicon channel, gate metal or fixed charge, and the layer was put at the interface by hand. The potentials have no explicit long-range electrostatics. PET-MAD's energies favour large dipoles more than r²SCAN's do, so it probably exaggerates differences between layers. The slab's free faces can set its gap. The melt's height is fixed by an assumed volume for each oxide, which the added thickness mostly repeats.", "note": "This is one small glass. Its step scatters from glass to glass by 0.6 to 1.2 V, depending on the layer, so only the mean of many is a prediction. A state's shares are as the DFT code divides it among the atoms, and another division would give other shares.", "zero_of_the_shifts": "The blank only adds HfO₂ to HfO₂, which should shift nothing, yet its vacuum step lies 0.26 ± 0.05 V from that of the stack with no layer, for an unknown cause. So the zero of these shifts is unsure by about that much, and those from the blank were mostly more negative than the measured ones. This layer's mean shift is negative from the blank and positive from the stack with no layer, so the calculation doesn't show which way it moves a threshold.", "threshold_shift_of_all_cells_V": {"mean": -0.183, "standard_error": 0.07, "cells": 128, "mean_from_the_stack_with_no_layer": 0.082}, "r2SCAN": {"vacuum_step_hafnia_less_silica_eV": -0.013, "slab_gap_eV": 3.578, "highest_filled_state_shares": {"O": 0.95, "Si": 0.0, "Hf": 0.05, "Sc": 0.0, "Mg": 0.0}, "lowest_empty_state_shares": {"O": 0.23, "Si": 0.03, "Hf": 0.01, "Sc": 0.73, "Mg": 0.0}, "threshold_shift_V": -1.158, "largest_force_left_eV_per_angstrom": 0.088, "dopants": {"Mg": {"effective_coordination_number": 3.99, "oxygen_bond_angstrom": 2.02, "share_of_its_oxygens_on_Si": 0.12, "share_of_its_oxygens_on_Hf": 0.88}, "Sc": {"effective_coordination_number": 4.24, "oxygen_bond_angstrom": 2.033, "share_of_its_oxygens_on_Si": 0.55, "share_of_its_oxygens_on_Hf": 0.5}}, "Si_O_Si_bridges": 42, "oxygens_on_one_Si": 12, "O_O_bonds": 0}, "structure_from_the_learned_potentials": {"cell_angstrom": [10.5, 10.5, 29.0], "elements": "O O O O O Si Si O O O O O O O Si O O Si O O O Si Si Si Si O O Si O O O Si O Si O O O O O O O Si O O O Si O Si O O Si Si O O Si O Si O O Si Si O O O Si O Si O O Si O Si Hf Hf Hf Hf Hf O O O O Hf O O Hf O Hf Hf Hf O O O O Hf O Hf O O O O O O O O O O O O O O O Hf Hf O Hf O Hf O O O Hf O Hf O O O O Hf O Hf O Hf Hf Hf O O O O O O O O O Hf Sc Sc O O O Sc Sc Sc O O Mg O O O O Sc Mg O O", "tags": "1110111100111110000111101000101100000110110110000100000100101100011000012121212121222121221112221112222122112112122122121111221111112122122122111111111111111111111", "positions_angstrom": [[4.25, 7.93, 12.705], [2.405, 7.752, 10.656], [2.158, 4.751, 10.295], [6.349, 4.383, 5.974], [6.842, 9.064, 9.426], [2.78, 7.756, 12.229], [2.229, 4.701, 11.924], [2.135, 6.284, 12.594], [3.03, 7.819, 6.327], [0.044, 4.913, 8.705], [10.233, 0.411, 10.0], [0.846, 4.305, 12.679], [7.801, 0.099, 11.581], [6.208, 5.691, 12.237], [1.791, 9.151, 14.612], [4.617, 9.996, 6.495], [5.6, 1.878, 5.981], [1.66, 4.864, 8.761], [2.139, 3.711, 7.729], [1.691, 8.717, 12.98], [8.734, 6.092, 11.627], [5.235, 1.367, 11.801], [2.463, 8.964, 9.595], [7.954, 4.515, 6.239], [7.182, 6.492, 11.257], [3.749, 8.804, 8.676], [10.024, 2.492, 7.66], [2.183, 3.877, 6.108], [5.622, 2.408, 10.569], [4.959, 3.397, 8.054], [0.67, 10.246, 14.85], [10.257, 1.793, 10.764], [3.728, 3.622, 5.678], [8.817, 10.15, 6.375], [9.662, 0.844, 5.643], [1.021, 2.878, 5.513], [1.15, 9.013, 8.673], [5.392, 10.301, 11.327], [6.698, 6.52, 9.694], [2.187, 6.271, 8.166], [1.32, 2.189, 10.89], [2.665, 1.317, 10.725], [5.723, 0.973, 8.453], [9.656, 8.399, 10.164], [2.398, 10.251, 10.546], [6.803, 7.678, 8.526], [1.872, 5.429, 5.7], [10.202, 9.527, 9.157], [5.679, 7.827, 7.357], [3.617, 1.466, 12.017], [5.149, 3.364, 6.426], [10.038, 2.383, 6.032], [9.385, 9.998, 7.876], [8.171, 4.303, 7.854], [5.798, 0.552, 6.871], [3.391, 1.824, 9.38], [9.48, 3.697, 8.602], [8.848, 3.365, 5.492], [9.688, 1.625, 12.28], [4.233, 8.568, 7.162], [6.763, 9.499, 10.992], [9.378, 3.017, 10.099], [7.244, 10.468, 6.492], [8.555, 5.945, 5.722], [9.135, 7.288, 6.442], [3.612, 4.16, 12.465], [4.936, 2.203, 9.122], [8.223, 7.359, 7.8], [0.26, 7.228, 6.619], [1.817, 6.752, 6.655], [8.934, 8.699, 5.64], [8.838, 0.283, 12.843], [0.946, 1.312, 23.071], [7.535, 7.153, 18.14], [3.541, 3.062, 21.986], [4.434, 8.261, 19.318], [8.789, 6.562, 21.963], [10.158, 4.486, 17.392], [2.424, 4.811, 21.691], [1.941, 5.371, 16.066], [7.669, 4.813, 21.678], [5.604, 4.626, 16.476], [4.911, 3.066, 23.46], [7.354, 10.056, 23.496], [6.206, 1.311, 23.082], [3.503, 8.179, 17.562], [3.542, 6.564, 21.984], [10.389, 5.072, 19.342], [8.787, 10.062, 21.962], [2.098, 3.06, 23.507], [3.835, 3.908, 17.384], [7.494, 5.976, 16.544], [1.785, 2.186, 15.854], [6.206, 4.812, 23.08], [10.156, 3.062, 23.438], [0.95, 4.81, 23.073], [1.898, 4.756, 18.942], [5.926, 8.315, 15.315], [9.489, 9.315, 12.917], [4.951, 1.318, 21.501], [4.951, 8.312, 21.499], [7.355, 6.562, 23.494], [2.096, 6.562, 23.5], [6.08, 8.555, 18.26], [7.67, 8.312, 21.675], [10.198, 1.316, 21.481], [9.936, 3.211, 14.823], [3.569, 6.586, 19.914], [10.199, 8.316, 21.483], [3.635, 9.945, 19.916], [9.302, 3.208, 19.777], [6.207, 8.31, 23.078], [1.75, 3.732, 17.148], [7.354, 3.063, 23.496], [0.95, 8.313, 23.071], [8.996, 8.346, 17.795], [3.539, 10.065, 21.983], [4.91, 10.065, 23.455], [7.21, 3.345, 16.561], [2.095, 10.063, 23.504], [4.765, 9.437, 16.356], [0.714, 6.978, 18.757], [9.933, 1.366, 19.184], [8.942, 10.174, 19.864], [10.157, 6.563, 23.437], [4.91, 6.564, 23.459], [3.647, 2.824, 19.88], [10.26, 8.658, 19.308], [3.654, 0.671, 17.489], [10.38, 1.393, 15.517], [5.62, 5.553, 18.373], [3.991, 4.706, 19.3], [8.787, 3.063, 21.963], [2.751, 1.074, 19.118], [2.423, 1.314, 21.688], [10.198, 4.81, 21.485], [8.765, 6.44, 19.698], [2.425, 8.316, 21.69], [4.949, 4.817, 21.5], [1.197, 2.272, 18.608], [10.154, 10.068, 23.437], [7.67, 1.312, 21.685], [6.981, 8.082, 11.839], [8.734, 4.506, 15.88], [9.978, 7.782, 11.932], [6.777, 1.948, 14.996], [3.245, 9.721, 15.034], [0.971, 10.261, 19.109], [7.591, 3.95, 14.035], [5.408, 4.108, 13.352], [9.301, 4.223, 13.017], [1.114, 5.892, 14.43], [9.653, 5.756, 14.359], [4.995, 3.121, 15.14], [3.774, 1.651, 15.776], [5.216, 5.638, 14.782], [1.434, 7.74, 15.334], [9.513, 1.288, 17.231], [6.016, 1.972, 13.04], [5.749, 7.254, 13.746], [1.922, 7.08, 17.175], [5.598, 0.616, 15.752], [8.491, 0.828, 14.332]]}, "structure_after_r2SCAN": {"cell_angstrom": [10.5, 10.5, 29.0], "elements": "O O O O O Si Si O O O O O O O Si O O Si O O O Si Si Si Si O O Si O O O Si O Si O O O O O O O Si O O O Si O Si O O Si Si O O Si O Si O O Si Si O O O Si O Si O O Si O Si Hf Hf Hf Hf Hf O O O O Hf O O Hf O Hf Hf Hf O O O O Hf O Hf O O O O O O O O O O O O O O O Hf Hf O Hf O Hf O O O Hf O Hf O O O O Hf O Hf O Hf Hf Hf O O O O O O O O O Hf Sc Sc O O O Sc Sc Sc O O Mg O O O O Sc Mg O O", "tags": "1110111100111110000111101000101100000110110110000100000100101100011000012121212121222121221112221112222122112112122122121111221111112122122122111111111111111111111", "positions_angstrom": [[3.922, 7.686, 12.903], [2.477, 7.753, 10.621], [2.093, 4.723, 10.302], [6.349, 4.383, 5.974], [6.814, 9.062, 9.417], [2.526, 7.727, 12.226], [1.895, 4.741, 11.922], [1.551, 6.379, 12.423], [3.03, 7.819, 6.327], [0.044, 4.913, 8.705], [10.185, 0.407, 9.989], [0.507, 4.263, 12.605], [7.642, 0.079, 11.558], [5.992, 5.644, 12.204], [1.528, 9.122, 14.525], [4.617, 9.996, 6.495], [5.6, 1.878, 5.981], [1.66, 4.864, 8.761], [2.139, 3.711, 7.729], [1.49, 8.816, 12.861], [8.523, 6.112, 11.659], [5.128, 1.356, 11.782], [2.464, 8.978, 9.594], [7.954, 4.515, 6.239], [6.972, 6.484, 11.268], [3.749, 8.804, 8.676], [10.024, 2.492, 7.66], [2.183, 3.877, 6.108], [5.562, 2.405, 10.569], [4.959, 3.397, 8.054], [0.41, 10.215, 14.789], [10.174, 1.774, 10.782], [3.728, 3.622, 5.678], [8.817, 10.15, 6.375], [9.662, 0.844, 5.643], [1.021, 2.878, 5.513], [1.15, 9.013, 8.673], [5.231, 10.292, 11.27], [6.614, 6.513, 9.669], [2.187, 6.271, 8.166], [1.233, 2.195, 10.872], [2.587, 1.346, 10.686], [5.723, 0.973, 8.453], [9.672, 8.373, 10.146], [2.362, 10.275, 10.525], [6.803, 7.678, 8.526], [1.872, 5.429, 5.7], [10.202, 9.527, 9.157], [5.679, 7.827, 7.357], [3.52, 1.56, 11.979], [5.149, 3.364, 6.426], [10.038, 2.383, 6.032], [9.385, 9.998, 7.876], [8.171, 4.303, 7.854], [5.798, 0.552, 6.871], [3.346, 1.829, 9.343], [9.48, 3.697, 8.602], [8.848, 3.365, 5.492], [9.588, 1.519, 12.272], [4.233, 8.568, 7.162], [6.61, 9.483, 10.975], [9.314, 3.002, 10.086], [7.244, 10.468, 6.492], [8.555, 5.945, 5.722], [9.135, 7.288, 6.442], [3.234, 4.348, 12.657], [4.902, 2.193, 9.113], [8.223, 7.359, 7.8], [0.26, 7.228, 6.619], [1.817, 6.752, 6.655], [8.934, 8.699, 5.64], [8.683, 0.211, 12.819], [0.543, 1.157, 23.031], [7.175, 7.086, 18.116], [3.138, 2.908, 21.946], [4.047, 8.116, 19.281], [8.386, 6.408, 21.923], [9.822, 4.352, 17.383], [2.021, 4.656, 21.65], [1.576, 5.319, 16.099], [7.266, 4.658, 21.638], [5.302, 4.539, 16.493], [4.508, 2.912, 23.419], [6.951, 9.902, 23.456], [5.803, 1.156, 23.042], [3.138, 8.101, 17.505], [3.139, 6.409, 21.943], [10.017, 4.949, 19.326], [8.384, 9.907, 21.922], [1.695, 2.905, 23.467], [3.497, 3.795, 17.357], [7.162, 5.892, 16.537], [1.481, 2.146, 15.823], [5.803, 4.657, 23.039], [9.753, 2.907, 23.398], [0.547, 4.655, 23.033], [1.518, 4.603, 18.97], [5.67, 8.303, 15.342], [9.273, 9.217, 12.883], [4.548, 1.164, 21.461], [4.548, 8.158, 21.459], [6.952, 6.408, 23.454], [1.694, 6.408, 23.46], [5.7, 8.471, 18.247], [7.267, 8.157, 21.635], [9.795, 1.161, 21.441], [9.616, 3.167, 14.786], [3.172, 6.448, 19.872], [9.796, 8.161, 21.443], [3.23, 9.783, 19.876], [8.924, 3.062, 19.728], [5.804, 8.155, 23.038], [1.407, 3.645, 17.16], [6.951, 2.909, 23.456], [0.547, 8.158, 23.03], [8.64, 8.24, 17.746], [3.136, 9.911, 21.942], [4.507, 9.911, 23.414], [6.907, 3.265, 16.564], [1.692, 9.908, 23.463], [4.447, 9.385, 16.38], [0.339, 6.86, 18.686], [9.556, 1.234, 19.126], [8.561, 10.034, 19.81], [9.754, 6.409, 23.397], [4.507, 6.409, 23.419], [3.261, 2.687, 19.838], [9.892, 8.529, 19.292], [3.31, 0.568, 17.473], [10.092, 1.346, 15.473], [5.25, 5.482, 18.364], [3.625, 4.576, 19.292], [8.384, 2.908, 21.923], [2.382, 0.938, 19.1], [2.02, 1.16, 21.648], [9.795, 4.656, 21.445], [8.391, 6.328, 19.658], [2.022, 8.161, 21.65], [4.546, 4.662, 21.46], [0.834, 2.126, 18.557], [9.751, 9.913, 23.396], [7.267, 1.157, 21.644], [6.701, 8.064, 11.822], [8.421, 4.439, 15.888], [9.887, 7.712, 11.924], [6.514, 1.854, 15.023], [2.976, 9.639, 15.003], [0.595, 10.122, 19.081], [7.281, 3.949, 14.047], [5.118, 4.088, 13.384], [8.956, 4.252, 13.022], [0.824, 5.774, 14.413], [9.368, 5.708, 14.393], [4.724, 3.061, 15.114], [3.485, 1.648, 15.824], [4.978, 5.576, 14.808], [1.14, 7.672, 15.161], [9.172, 1.191, 17.154], [5.856, 1.924, 13.054], [5.554, 7.192, 13.819], [1.533, 7.062, 17.094], [5.293, 0.578, 15.784], [8.256, 0.761, 14.28]]}, "run_times": ["melt and quench of 2 cells with the learned potential PET-MAD, 64 runs (163 atoms): 2,967 to 6,470 s each on 4 vCPUs (AMD EPYC, Intel Xeon).", "r²SCAN relaxation, 128 runs (163 atoms): 99 to 826 s each on 16 vCPUs (AMD EPYC, Intel Xeon).", "HSE06 single point, 4 runs (163 atoms): 669 to 952 s each on 16 vCPUs (Intel Xeon)."]}